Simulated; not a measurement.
{"formula": "Fe3Pt", "space_group": "Cmcm", "property": "magnetic ground state among collinear orders", "method": {"name": "r²SCAN", "program": "dft", "known_error": "On metals of V to Ni other than oxides and halides in our tests, it told rightly whether a magnet has a net moment or is an antiferromagnet in 82 of 96, made strong magnets' net moments 14% too large on average, and gave moments to 13 of 22 that have no magnetic order. Its competing phases and elements may have used any of our builds. Put on one zero, their energies agreed within 0.13 meV per atom in nine of ten, but about one magnetic run in fifty ended in another state."}, "notes": ["The moments are spins alone, and a site's is that within a sphere whose radius is about 0.4 of its atom's shortest bond.", "A label such as Fe1 counts that element's sites, in the structure's order.", "The values with spin–orbit coupling rest on a further run, with no atom moved and the spins started along c. All the others leave it out.", "Moments that are too large can reverse the polarisation's sign, as they do in iron.", "r²SCAN puts the magnetic metals Cr, Fe and Co too low in energy beside many of their compounds, so one that has been made can seem unstable, most of all where that element is among its competing phases.", "In our tests r²SCAN made most magnetic metals' net moments too large, a few by over half. A weak moment can be several times too large, and even a large one may not be real."], "caution": "Some of these results are doubtful; see the notes after them.", "values": {"magnetic_order": "ferromagnetic", "kind_of_order_is_decided_in_this_method": true, "net_moment_μB_per_formula_unit": 9.2, "magnetisation_T": 2.06, "site_moments_μB": {"Fe1": 3.0, "Fe2": 3.04, "Pt": 0.51}, "spin_polarisation_at_fermi_level_percent": -57, "with_spin_orbit": {"sizes_of_spin_moments_μB": {"Fe": 3.04, "Pt": 0.53}, "net_spin_moment_μB_per_formula_unit": 9.29}, "without_it_on_the_same_k_points": {"sizes_of_spin_moments_μB": {"Fe": 3.05, "Pt": 0.54}, "net_spin_moment_μB_per_formula_unit": 9.32}, "list_of_orders": [{"order": "parallel spins", "energy_meV_per_magnetic_atom": 0}, {"order": "spins opposed in none of the Fe1–Fe1 pairs at 2.51 Å, none of the Fe1–Fe2 pairs at 2.55 Å and all at 2.58 Å", "energy_meV_per_magnetic_atom": 183}, {"order": "spins opposed in none of the Fe1–Fe1 pairs at 2.51 Å, half of the Fe1–Fe2 pairs at 2.55 Å and half at 2.58 Å", "energy_meV_per_magnetic_atom": 184}, {"order": "spins opposed in all of the Fe1–Fe1 pairs at 2.51 Å, none of the Fe1–Fe2 pairs at 2.55 Å and all at 2.58 Å", "energy_meV_per_magnetic_atom": 285}]}, "measured": ["Measured on Fe3Pt (Cu3Au type, Pm-3m): ordered moment 0.5 μB (for Pt, 4.2 K, atomically ordered).", "Measured on Fe3Pt (ordered fcc, Pm-3m): ordered moment 0.5 μB (for Pt).", "Measured on Fe3Pt (Cu3Au type, Pm-3m): saturation moment per atom 2.24 μB (0 K, ordered state).", "Measured on Fe3Pt (Cu3Au (L1_2) type, ordered, Pm-3m): saturation moment per atom 2.2 μB (extrapolated to 0 K, magnetization).", "Measured on Fe0.75Pt0.25 (Pm-3m): saturation moment per atom 2.15 μB."], "structure": {"cell": {"a": 8.234, "b": 6.097, "c": 4.149}, "sites": [["Fe", "4c", 0, 0.1158, 0.25], ["Fe", "8g", 0.2436, 0.3813, 0.25], ["Pt", "4c", 0, 0.651, 0.25]], "relaxed_in": "r²SCAN", "starting_structure": "a calculated one from the Alexandria database"}, "ground_state": {"method": "r²SCAN", "program": "dft", "energy_above_hull_meV_per_atom": 41}, "notes_on_the_results": {"notes": ["By their coarse meshes of k-points, the list's energies can be several meV off.", "The polarisation is averaged over about 0.1 eV, and is negative since it favours the minority spin.", "The crystal lies 41 meV per atom above another structure of this formula, one from Alexandria in space group Pm-3n.", "This is the lowest state found from 16 collinear starts. The list's distances and energies, per Fe, are from rougher runs with fewer k-points, on the structure relaxed from parallel spins. With the two compared states relaxed and with the full k-points, the best other state lies 166 meV per Fe higher. The list leaves out further states, from +191 up."]}}